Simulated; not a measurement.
{"material": "amorphous Ge₂₈As₁₀Si₁₀Se₅₂", "nominal_atomic_percent": {"As": 10.0, "Ge": 28.0, "Se": 52.0, "Si": 10.0}, "how_its_cells_were_made": "A learned potential (a NEP) cooled 6 melts of about 100 atoms (starting temperature 1200 K) at 0.7 K/ps, under 0.3 GPa, and another, PET-MAD, annealed them. VASP, in r²SCAN+rVV10 without spin, then relaxed each glass's atoms and volume at 0 K. The melts were cooled under a load, which was chosen to bring six trial glasses near their measured densities. So fast a quench leaves more disorder than a real glass has, and the composition may really crystallise or unmix.", "cell": "Number 2 of 6. One cell's values scatter about the glass's.", "atoms_in_the_cell": {"As": 10, "Ge": 28, "Se": 52, "Si": 10}, "structure": {"method": "A learned potential's quench, last relaxed in r²SCAN+rVV10 by our DFT code.", "cubic_cell_side_angstrom": 14.029, "positions_angstrom": {"As": [[12.85, 6.29, 10.44], [11.34, 8.49, 7.84], [10.84, 6.37, 8.99], [8.39, 10.7, 9.19], [10.88, 10.34, 9.47], [13.57, 4.35, 9.01], [5.6, 0.39, 12.24], [0.86, 14.03, 9.09], [1.86, 0.87, 11.2], [7.59, 8.38, 9.16]], "Ge": [[6.0, 10.66, 4.17], [12.47, 3.73, 4.0], [2.45, 7.44, 13.95], [12.75, 12.82, 12.18], [8.51, 8.54, 1.38], [9.77, 11.93, 12.98], [3.9, 13.67, 10.64], [8.7, 13.78, 4.9], [10.71, 6.28, 2.22], [5.71, 12.51, 7.08], [0.13, 9.01, 1.71], [2.7, 6.3, 6.0], [8.98, 8.4, 7.11], [2.37, 7.75, 3.85], [7.66, 5.11, 3.81], [2.98, 11.35, 10.65], [9.37, 7.45, 10.56], [12.77, 2.39, 11.14], [0.42, 4.74, 5.28], [5.3, 5.67, 3.06], [2.53, 11.11, 13.14], [3.98, 9.51, 0.99], [8.6, 7.24, 4.9], [7.11, 0.07, 10.19], [4.96, 2.84, 8.4], [11.18, 13.7, 2.35], [11.96, 9.89, 2.61], [2.65, 13.18, 4.6]], "Se": [[7.54, 11.1, 12.31], [3.77, 11.42, 5.76], [8.29, 5.81, 11.88], [2.8, 12.98, 2.23], [4.19, 0.34, 8.27], [3.58, 4.69, 4.3], [5.9, 11.31, 1.59], [13.36, 5.87, 7.17], [8.94, 13.61, 0.77], [0.7, 9.38, 13.31], [12.62, 0.13, 9.9], [5.42, 8.48, 13.29], [10.52, 3.0, 10.23], [8.38, 6.03, 1.59], [8.99, 3.04, 13.65], [4.72, 6.44, 10.27], [8.52, 9.32, 3.6], [1.14, 13.34, 12.95], [1.74, 8.02, 9.42], [5.02, 5.27, 0.66], [11.79, 0.95, 6.36], [2.45, 2.5, 1.05], [9.05, 1.79, 3.74], [5.75, 1.64, 1.77], [4.67, 7.84, 6.75], [12.5, 11.81, 1.27], [12.15, 1.06, 13.4], [10.29, 12.23, 4.19], [9.47, 13.91, 11.27], [10.97, 6.72, 4.51], [10.9, 8.27, 0.79], [4.71, 8.04, 3.09], [3.46, 1.36, 4.67], [7.29, 2.55, 9.55], [1.58, 9.99, 3.34], [0.98, 2.67, 6.55], [0.45, 13.0, 5.48], [9.65, 3.87, 6.79], [1.63, 5.62, 12.53], [11.95, 4.38, 1.72], [13.64, 1.75, 3.16], [6.4, 13.22, 4.61], [5.06, 2.75, 12.21], [4.76, 10.26, 9.44], [1.95, 4.21, 9.32], [8.44, 10.72, 6.78], [10.75, 9.18, 11.54], [8.69, 0.16, 7.28], [1.0, 11.62, 9.29], [12.01, 5.31, 12.54], [6.16, 2.96, 6.21], [1.09, 6.69, 1.96]], "Si": [[3.61, 1.09, 2.42], [10.68, 2.58, 5.18], [13.83, 1.15, 5.33], [3.99, 8.16, 8.88], [10.01, 4.3, 12.0], [6.92, 9.92, 0.07], [9.85, 0.98, 13.26], [2.48, 6.11, 10.48], [4.58, 3.04, 0.41], [7.99, 2.36, 7.34]]}}, "density": {"method": "The volume that VASP's r²SCAN+rVV10 gave after the learned potential's quench.", "known_error": "It was about 4% under the measured density in 32 chalcogenide glasses and films.", "g_per_cm3": 4.31}, "thermal_conductivity": {"method": "Calculated by the harmonic theory of Allen and Feldman, in r²SCAN+rVV10 without spin, by our plane-wave PAW DFT code. That relaxed the cell's atoms again at its volume, to 0.003 eV/Å, and found its force constants by perturbation theory, at 300 eV and Γ. They were interpolated to 4×4×4 wavevectors, with the long-ranged forces of the Born charges. A mode's diffusivity sums its couplings to the others by the heat flux, and we gave that sum's delta function a Gaussian's standard deviation of 0.46 meV, which is four spacings of the lower half of the modes. The modes have Bose–Einstein statistics, and the structure is frozen at every temperature. Anharmonicity, the long free paths of sound waves, any electrons' heat and a film's interfaces are left out.", "known_error": "It usually reads low, and it failed its check on changes. For about 35 chalcogenide glasses and films at room temperature, it gave a median of about 0.75 of the measured value, and 0.6 to 1.15 for eight in ten. Most bulk selenides read about 0.7, as did Ge₂Sb₂Te₅, the best-measured film, while one laboratory's films and two Te-rich glasses mostly read high. It followed the changes among bulk Ge–Ga–Se glasses, but among like tellurides it did worse than assuming none. Other temperatures are unchecked, and many such glasses soften or crystallise below 600 K.", "at_300_k_w_per_m_k": 0.169, "along_x_y_and_z_at_300_k_w_per_m_k": [0.184, 0.151, 0.171], "by_temperature_w_per_m_k": {"100 K": 0.15, "150 K": 0.16, "200 K": 0.165, "250 K": 0.167, "300 K": 0.169, "400 K": 0.17, "500 K": 0.171, "600 K": 0.171}}, "dielectric_response": {"method": "Perturbation theory in r²SCAN+rVV10 by our DFT code, on one shifted k-point, with the ions' part from the harmonic modes at Γ. One soft mode can dominate that part in a cell.", "known_error": "These weren't checked against measurements, and defect levels in a quenched cell's gap can inflate them. In 99 chalcogenide cells the electronic constant was a median 6% above that of a method in VASP, and the static one 9%. In this cell, the program warned that the k-points may be too few for this response.", "electronic_dielectric_constant": 8.4, "static_dielectric_constant": 13.5, "mean_born_charges_e": {"As": 0.42, "Ge": 1.99, "Se": -1.61, "Si": 2.39}}, "run_times": ["r²SCAN+rVV10 relaxation, perturbation theory with a field and Allen–Feldman sums in our DFT code (100 atoms): 983 s on 16 vCPUs (AMD EPYC)."]}